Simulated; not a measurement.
{"formula": "SrCr3Ti4O12", "space_group": "Im-3", "property": "band gap", "method": {"name": "HSE06, without phonons or spin–orbit coupling", "program": "dft", "known_error": "In our tests on 44 magnetic insulators of 3d metals, HSE06 missed the measured gap, mostly an edge of absorption, by 0.7 eV on average, and was usually too wide."}, "notes": ["Whether the gap is direct is judged in the zone of the magnetic cell, which is twice as large as the crystal's primitive cell and folds its bands.", "The remaining notes are on the crystal's structure and ground state.", "r²SCAN+U can choose the wrong magnetic order, or give one to a crystal that really has none."], "caution": "The crystal's structure or ground state is in some doubt; see the notes after the results.", "structure": {"cell": {"a": 7.511}, "sites": [["Sr", "2a", 0, 0, 0], ["Cr", "6b", 0, 0.5, 0.5], ["Ti", "8c", 0.25, 0.25, 0.25], ["O", "24g", 0, 0.1855, 0.3004]], "relaxed_in": "r²SCAN+U (U = 1 eV on Cr and 1.4 eV on Ti)", "starting_structure": "a calculated one from the Open Quantum Materials Database"}, "values": {"band_gap_eV": 1.66, "gap_type": "indirect", "least_direct_gap_eV": 1.76, "sizes_of_the_largest_moments_within_atomic_spheres_μB": {"Cr": 3.12}}, "ground_state": {"method": "r²SCAN+U", "program": "dft", "energy_above_hull_meV_per_atom": 38, "band_gap_eV": 0.69, "magnetic_order": "antiferromagnetic"}, "notes_on_the_results": {"notes": ["The remaining notes are on the crystal's structure and ground state.", "The lowest calculated mixture of competing phases rests on the fitted energy of Cr, with which that metal's compounds are usually off by 0.1 eV for each of its atoms, and seldom by over 0.3. Alloys and other metal-rich compounds of Cr are left out in r²SCAN+U, and one of them might lower the mixture."]}, "run_times": {"this_property": ["HSE06 single point with band energies (40 atoms, 3×3×3 k-mesh, bands at 4 k-points, spin-polarised): 39 s on 32 vCPUs (AMD EPYC)."]}}